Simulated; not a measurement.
{"formula": "HoPdAl", "space_group": "Pnma", "property": "optical response and colour of a metal", "method": {"name": "r²SCAN", "program": "our DFT code", "known_error": "In our tests on 21 metals, its reflectance near 633 nm missed the measured one by 4 percentage points in the median, but by 19 to 28 in copper, TiN and AuAl₂, and in an earlier test by 38 in VN."}, "notes": ["The spectrum is that of independent particles, without local fields or spin–orbit coupling. The free electrons' damping isn't calculated, but taken as 0.1 eV. The transitions between bands are smeared by 0.1 eV, and their lifetimes, which would smooth peaks and dips, are left out.", "A reflectance is a flat surface's at normal incidence, and the colour is that of its mirror reflection in daylight. They and ε are means over polarisations. The film is free-standing and has that mean ε, and the sunlight is AM1.5G. The sphere is far smaller than the wavelength, and a value for a range is a mean over photon energy.", "The 4f electrons of Ho are held in the core, so every transition from or to them is missing.", "The lowest plasmon is taken as the first energy at which ε₁ rises through zero with an ε₂ under 2, or under 5 if that zero is sharp. The strongest peak of energy loss can lie far higher. Over 8 eV ε₁ often grazes zero, so the plasmon can be many eV wide, and another zero could have counted. Its energy hasn't been tested against measurement.", "The remaining notes are on the crystal's structure and ground state.", "Ho is calculated as trivalent, with its 4f electrons held in the core, so their moment and levels are left out. Its PAW file is pslibrary's, regenerated with an added f projector that was set by agreement with VASP."], "caution": "The crystal's structure or ground state is in some doubt; see the notes after the results.", "values": {"unscreened_plasma_energy_of_free_electrons_eV": 3.66, "least_unscreened_plasma_energy_over_polarisations_eV": 2.89, "polarisation_of_plasmon_and_onset": "along b", "lowest_plasmon_eV": 14.4, "interband_onset_eV": null, "reflectance_percent": {"450 nm": 55, "550 nm": 59, "633 nm": 59, "650 nm": 60}, "permittivity_at_633_nm": {"ε1": -3.7, "ε2": 18}, "interband_ε2": {"0.5 eV": 46, "0.75 eV": 36, "1 eV": 37, "1.25 eV": 36, "1.5 eV": 30, "2 eV": 18, "3 eV": 8.7, "5 eV": 7.3}, "plasmonic_quality_−ε1/ε2_at_633_nm": 0.21, "colour_CIELAB": {"L*": 81, "a*": -1, "b*": 4, "C*": 4}, "sunlight_absorbed_by_an_opaque_piece_percent": 40, "daylight_through_a_10_nm_film_percent": 24, "width_of_hyperbolic_range_eV": 0.0, "absorption_of_a_small_sphere_in_water_um2_per_um3": {"400 to 700 nm": 20, "700 to 1350 nm": 4.5}, "mean_interband_ε2_from_800_to_2500_nm": 36}, "structure": {"cell": {"a": 6.84, "b": 4.408, "c": 7.732}, "sites": [["Ho", "4c", 0.0341, 0.25, 0.1795], ["Pd", "4c", 0.2697, 0.25, 0.8808], ["Al", "4c", 0.1418, 0.25, 0.5616]], "relaxed_in": "r²SCAN", "starting_structure": "a calculated one from the Materials Project"}, "ground_state": {"method": "r²SCAN", "program": "our DFT code", "energy_above_hull_meV_per_atom": 0, "magnetic_order_without_4f_moments": "none"}, "notes_on_the_results": {"notes": ["The free electrons' plasma energy is 3.66 eV (3.8 along a, 4.2 along b and 2.9 along c). The plasmon is given for light polarised along b, where the crystal conducts best. That polarisation's ε₁ first rises through zero at 1.06 eV, but with an ε₂ of 26 that is too damped to count as a plasmon. The lowest zero that is sharp, or has little loss, is the plasmon at 14.40 eV.", "For light polarised along b, the ε₂ of the transitions between bands is already over 1 at 0.3 eV, the lowest energy that is looked at, so no onset is given. A clear window, in which it stays under 1 just above the plasmon, is looked for only where the plasmon lies under 5 eV.", "At 633 nm, by axis, ε is −14 + 17i along a, −4.1 + 12i along b and 6.6 + 25i along c. Depending on the polarisation, it reflects 70% along a, 54% along b and 54% along c, a contrast of 16 points.", "The absorption of a small sphere of it in water has no strong, clear peak between 0.5 and 5 eV, but rises to 62 μm² per μm³ by 5 eV. The sphere's plasmon needs ε₁ near −3.5 and a small ε₂.", "From 3.18 eV to 5.16 eV, ε₁ is negative for one polarisation and positive for another, and that is the widest of several such stretches. But to count as hyperbolic it has to be larger in size than ε₂ in both, and no such range is 0.05 eV wide. Within that stretch it comes nearest at 3.61 eV, where ε is 0.60 + 8.7i along a, 2.0 + 6.3i along b and −2.2 + 6.8i along c.", "The remaining notes are on the crystal's structure and ground state.", "Learned potentials relaxed some other structures of this formula and put them higher, and DFT didn't calculate them, so one may still be lower."]}, "run_times": {"this_property": ["Our DFT code, r²SCAN single point with independent-particle optics (12 atoms, 240 k-points, 108 empty bands): 72 min on 4 vCPUs (AMD EPYC)."]}}